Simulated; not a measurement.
{"formula": "BaYCuS3", "space_group": "Cmcm", "property": "shifts of the vibrations at Γ with pressure", "method": {"name": "harmonic modes at Γ, from force constants by perturbation theory in r²SCAN, in cells with 2% less and more volume, with the shape and atoms relaxed", "program": "The DFT code, with our own scripts for the modes and their slopes", "known_error": "In our tests on 14 insulators without moments, half of 62 measured slopes, all under 10 cm⁻¹ per GPa, were met within 0.4, and nine in ten within 1.1."}, "notes": ["A Grüneisen parameter is −d ln ν/d ln V, and a slope is that times the frequency over the bulk modulus, both at zero pressure and 0 K.", "In our tests, two codes' Grüneisen parameters differed by up to 0.15 for lines above 170 cm⁻¹, and mostly by up to 0.4 for those from 90 to 150, and none under 90 was compared. For a line near 90 cm⁻¹ that pressure softens fast, they were −5.9 and −4.4.", "Polar modes are taken at their transverse frequencies.", "The remaining notes are on the crystal's structure and ground state.", "r²SCAN puts Cu's and Ag's filled d levels too high, so such a compound's gap is typically 0.6 to 1.1 eV too narrow, and can close."], "values": {"highest_mode_slope_cm-1_per_GPa": 7.8, "highest_mode_gruneisen_parameter": 1.42, "least_gruneisen_parameter_of_modes_from_50_cm-1": 0.72, "modes": [{"frequency_cm-1": 62, "symmetry": "B1u", "allowed_in": "infrared", "gruneisen_parameter": 2.1, "slope_cm-1_per_GPa": 2.2, "kinetic_energy_and_motion": "Ba 50%, Y 22%, S 16%"}, {"frequency_cm-1": 65, "symmetry": "B1g", "allowed_in": "Raman", "gruneisen_parameter": 1.7, "slope_cm-1_per_GPa": 1.9, "kinetic_energy_and_motion": "Ba 64%, Cu 29%"}, {"frequency_cm-1": 71, "symmetry": "Ag", "allowed_in": "Raman", "gruneisen_parameter": 2.0, "slope_cm-1_per_GPa": 2.4, "kinetic_energy_and_motion": "Ba 56%, Cu 33%"}, {"frequency_cm-1": 73, "symmetry": "B3g", "allowed_in": "Raman", "gruneisen_parameter": 2.5, "slope_cm-1_per_GPa": 3.2, "kinetic_energy_and_motion": "Ba 94%"}, {"frequency_cm-1": 83, "symmetry": "Au", "allowed_in": "neither Raman nor infrared", "gruneisen_parameter": 1.1, "slope_cm-1_per_GPa": 1.6, "kinetic_energy_and_motion": "Y 76%, S 24%"}, {"frequency_cm-1": 85, "symmetry": "B3u", "allowed_in": "infrared", "gruneisen_parameter": 2.6, "slope_cm-1_per_GPa": 3.9, "kinetic_energy_and_motion": "Cu 76%, Ba 17%"}, {"frequency_cm-1": 87, "symmetry": "B1g", "allowed_in": "Raman", "gruneisen_parameter": 2.7, "slope_cm-1_per_GPa": 4.0, "kinetic_energy_and_motion": "Cu 65%, Ba 33%"}, {"frequency_cm-1": 94, "symmetry": "B3u", "allowed_in": "infrared", "gruneisen_parameter": 2.0, "slope_cm-1_per_GPa": 3.3, "kinetic_energy_and_motion": "Y 46%, Ba 44%"}, {"frequency_cm-1": 107, "symmetry": "B2u", "allowed_in": "infrared", "gruneisen_parameter": 1.9, "slope_cm-1_per_GPa": 3.5, "kinetic_energy_and_motion": "Cu 63%, Ba 23%"}, {"frequency_cm-1": 110, "symmetry": "B3g", "allowed_in": "Raman", "gruneisen_parameter": 1.1, "slope_cm-1_per_GPa": 2.2, "kinetic_energy_and_motion": "Cu 80%, S 17%"}, {"frequency_cm-1": 111, "symmetry": "Ag", "allowed_in": "Raman", "gruneisen_parameter": 1.8, "slope_cm-1_per_GPa": 3.5, "kinetic_energy_and_motion": "Cu 50%, Ba 43%"}, {"frequency_cm-1": 113, "symmetry": "B1u", "allowed_in": "infrared", "gruneisen_parameter": 1.3, "slope_cm-1_per_GPa": 2.6, "kinetic_energy_and_motion": "Y 52%, S 26%"}, {"frequency_cm-1": 129, "symmetry": "B2u", "allowed_in": "infrared", "gruneisen_parameter": 1.7, "slope_cm-1_per_GPa": 3.8, "kinetic_energy_and_motion": "Ba 41%, Y 35%, S 18%"}, {"frequency_cm-1": 129, "symmetry": "B1u", "allowed_in": "infrared", "gruneisen_parameter": 1.1, "slope_cm-1_per_GPa": 2.3, "kinetic_energy_and_motion": "Y 43%, Cu 37%, S 18%"}, {"frequency_cm-1": 172, "symmetry": "B2u", "allowed_in": "infrared", "gruneisen_parameter": 1.5, "slope_cm-1_per_GPa": 4.5, "kinetic_energy_and_motion": "Y 74%, S 23%"}, {"frequency_cm-1": 196, "symmetry": "B3u", "allowed_in": "infrared", "gruneisen_parameter": 1.69, "slope_cm-1_per_GPa": 5.7, "kinetic_energy_and_motion": "S 68%, Y 26%"}, {"frequency_cm-1": 199, "symmetry": "Au", "allowed_in": "neither Raman nor infrared", "gruneisen_parameter": 1.52, "slope_cm-1_per_GPa": 5.2, "kinetic_energy_and_motion": "S 76%, Y 24%"}, {"frequency_cm-1": 206, "symmetry": "B1g", "allowed_in": "Raman", "gruneisen_parameter": 1.74, "slope_cm-1_per_GPa": 6.2, "kinetic_energy_and_motion": "S 94%"}, {"frequency_cm-1": 211, "symmetry": "B2g", "allowed_in": "Raman", "gruneisen_parameter": 1.29, "slope_cm-1_per_GPa": 4.7, "kinetic_energy_and_motion": "S 100%"}, {"frequency_cm-1": 212, "symmetry": "B1u", "allowed_in": "infrared", "gruneisen_parameter": 1.33, "slope_cm-1_per_GPa": 4.9, "kinetic_energy_and_motion": "S 64%, Y 26%"}, {"frequency_cm-1": 220, "symmetry": "Ag", "allowed_in": "Raman", "gruneisen_parameter": 1.5, "slope_cm-1_per_GPa": 5.7, "kinetic_energy_and_motion": "S 83%, Cu 16%; stretches Cu–S"}, {"frequency_cm-1": 227, "symmetry": "B1g", "allowed_in": "Raman", "gruneisen_parameter": 1.46, "slope_cm-1_per_GPa": 5.7, "kinetic_energy_and_motion": "S 97%; stretches Cu–S"}, {"frequency_cm-1": 228, "symmetry": "B3u", "allowed_in": "infrared", "gruneisen_parameter": 1.64, "slope_cm-1_per_GPa": 6.5, "kinetic_energy_and_motion": "S 94%; stretches Cu–S"}, {"frequency_cm-1": 228, "symmetry": "B3g", "allowed_in": "Raman", "gruneisen_parameter": 1.18, "slope_cm-1_per_GPa": 4.6, "kinetic_energy_and_motion": "S 91%"}, {"frequency_cm-1": 242, "symmetry": "B2u", "allowed_in": "infrared", "gruneisen_parameter": 1.13, "slope_cm-1_per_GPa": 4.7, "kinetic_energy_and_motion": "S 59%, Y 33%"}, {"frequency_cm-1": 246, "symmetry": "B1u", "allowed_in": "infrared", "gruneisen_parameter": 1.27, "slope_cm-1_per_GPa": 5.4, "kinetic_energy_and_motion": "S 65%, Y 21%; stretches Cu–S"}, {"frequency_cm-1": 258, "symmetry": "Ag", "allowed_in": "Raman", "gruneisen_parameter": 0.84, "slope_cm-1_per_GPa": 3.7, "kinetic_energy_and_motion": "S 99%"}, {"frequency_cm-1": 264, "symmetry": "B2u", "allowed_in": "infrared", "gruneisen_parameter": 1.06, "slope_cm-1_per_GPa": 4.8, "kinetic_energy_and_motion": "S 90%"}, {"frequency_cm-1": 264, "symmetry": "B3g", "allowed_in": "Raman", "gruneisen_parameter": 1.02, "slope_cm-1_per_GPa": 4.7, "kinetic_energy_and_motion": "S 88%; stretches Cu–S"}, {"frequency_cm-1": 280, "symmetry": "B2u", "allowed_in": "infrared", "gruneisen_parameter": 0.72, "slope_cm-1_per_GPa": 3.5, "kinetic_energy_and_motion": "S 77%, Y 19%"}, {"frequency_cm-1": 289, "symmetry": "Ag", "allowed_in": "Raman", "gruneisen_parameter": 0.83, "slope_cm-1_per_GPa": 4.1, "kinetic_energy_and_motion": "S 99%"}, {"frequency_cm-1": 290, "symmetry": "B1u", "allowed_in": "infrared", "gruneisen_parameter": 1.86, "slope_cm-1_per_GPa": 9.3, "kinetic_energy_and_motion": "S 86%"}, {"frequency_cm-1": 318, "symmetry": "B3g", "allowed_in": "Raman", "gruneisen_parameter": 1.42, "slope_cm-1_per_GPa": 7.8, "kinetic_energy_and_motion": "S 100%"}], "bulk_modulus_GPa": 58, "percent_change_of_axes_for_1_percent_of_volume": {"a": 0.27, "b": 0.42, "c": 0.31}}, "structure": {"cell": {"a": 4.012, "b": 13.524, "c": 10.242}, "sites": [["Ba", "4c", 0, 0.256, 0.25], ["Y", "4a", 0, 0, 0], ["Cu", "4c", 0, 0.5322, 0.25], ["S", "4c", 0, 0.9347, 0.25], ["S", "8f", 0, 0.3687, 0.5644]], "relaxed_in": "r²SCAN", "starting_structure": "a calculated one from the Materials Project"}, "ground_state": {"method": "r²SCAN", "program": "dft", "energy_above_hull_meV_per_atom": 0, "magnetic_order": "none"}, "notes_on_the_results": {"notes": ["A separate calculation of its harmonic spectrum, by frozen waves, found no imaginary mode at its own wavevectors."]}, "run_times": {"this_property": ["r²SCAN relaxation in a fixed cell, 6 runs (12 atoms, 144 k-points): from 8 s (2 steps) to 14 s (4 steps) on 16 vCPUs (AMD EPYC), summing to 65 s.", "r²SCAN DFPT Γ-point phonons with their ground state, 3 runs (12 atoms, 81 k-points): 27 to 33 s each on 16 vCPUs (AMD EPYC), summing to 92 s.", "Together these used 42 vCPU-minutes."]}}